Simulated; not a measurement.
{"formula": "LiFe3Cl9", "space_group": "Cc", "property": "relaxed structure and formation energy", "method": {"name": "r²SCAN+U+rVV10 (U = 2.5 eV on Fe)", "program": "dft", "known_error": "On oxides and halides with a U in our tests, it missed measured formation enthalpies by 0.03 eV per atom and volumes by 2% on average. Its competing phases and elements may have used any of our builds. Put on one zero, their energies agreed within 0.13 meV per atom in nine of ten, but about one magnetic run in fifty ended in another state."}, "notes": ["A learned potential took the relaxation's first steps, and DFT finished it. No distortion of lower symmetry was looked for, except any that an order of spins or orbitals brings, so the crystal may be unstable against one.", "The hull is built from a list of measured and predicted phases of these elements, in the same method. Most of those were relaxed by a learned potential and then loosely by DFT, which in a few left the potential's cell as it was.", "The energies of the metals with a U, and of O₂, F₂ and Cl₂, each have a shift that is fitted to measured formation enthalpies.", "A label such as Fe1 counts that element's sites, in the structure's order.", "The formation energy is relative to bcc Li, Fe's fitted energy and Cl₂'s fitted energy.", "Our list of phases has no other structure of this formula, so none was compared.", "Its gap is called direct or indirect in the zone of the magnetic cell, which is twice as large as the crystal's primitive cell and folds its bands.", "In our tests on five chlorides and bromides, the gap in r²SCAN with a U was up to 1.5 eV too narrow.", "r²SCAN+U+rVV10 can choose the wrong magnetic order, or give one to a crystal that really has none."], "caution": "Some of these results are doubtful; see the notes after them.", "values": {"formation_energy_eV_per_atom": -1.143, "energy_above_hull_meV_per_atom": 105, "band_gap_eV": 1.38, "gap_is_direct": true, "least_direct_gap_eV": 1.38, "density_g_per_cm3": 2.28, "volume_Å3_per_atom": 27.65, "magnetic_order": "antiferromagnetic", "kind_of_order_is_decided_in_this_method": true, "net_moment_μB_per_formula_unit": 0.0, "dimensions_of_bonding": 3, "is_polar": true, "nearest_neighbours_Å": {"Fe–Cl": 2.13, "Li–Cl": 2.29}, "neighbours": {"Li": "4 Cl at 2.29 to 2.41 Å [LiCl₄ tetrahedron, angles 101 to 119°]", "Fe1 and Fe2": "4 Cl at 2.13 to 2.32 Å [FeCl₄ tetrahedron, angles 104 to 119°]", "Fe3": "4 Cl at 2.24 to 2.43 Å [FeCl₄ tetrahedron, angles 98 to 122°]", "Cl1, Cl4, Cl7 and Cl9": "1 Fe at 2.20 to 2.25 Å and 1 Li at 2.29 to 2.41 Å", "Cl2 and Cl8": "1 Fe at 2.13 to 2.14 Å", "Cl3, Cl5 and Cl6": "2 Fe at 2.24 to 2.43 Å (105 to 120° apart)"}, "shortest_distances_of_other_pairs_Å": {"Fe–Fe": 3.7, "Li–Fe": 3.74}, "lowest_mixture_of_other_formulas": [{"formula": "FeCl3", "space_group": "R-3", "share_of_atoms": 0.513, "formation_energy_eV_per_atom": -1.054, "structure_is_from": "the Materials Project"}, {"formula": "LiFe3Cl8", "space_group": "C2/m", "share_of_atoms": 0.308, "formation_energy_eV_per_atom": -1.306, "structure_is_by_analogy": true}, {"formula": "Li2FeCl4", "space_group": "Imma", "share_of_atoms": 0.179, "formation_energy_eV_per_atom": -1.707, "structure_is_from": "the Materials Project"}], "energy_above_that_mixture_meV_per_atom": 105}, "structure": {"cell": {"a": 14.16, "b": 10.596, "c": 11.872, "beta": 126.2}, "sites": [["Li", "4a", 0, 0.13, 0], ["Fe", "4a", 0.0817, 0.3611, 0.8212], ["Fe", "4a", 0.2112, 0.1528, 0.6584], ["Fe", "4a", 0.3462, 0.453, 0.6623], ["Cl", "4a", -0.0447, 0.3191, 0.8664], ["Cl", "4a", 0.0311, 0.4781, 0.189], ["Cl", "4a", 0.0719, 0.1849, 0.6983], ["Cl", "4a", 0.1746, 0.0296, 0.0516], ["Cl", "4a", 0.1872, 0.3094, 0.5169], ["Cl", "4a", 0.2599, 0.3557, 0.0248], ["Cl", "4a", 0.3418, 0.494, 0.3426], ["Cl", "4a", 0.3797, 0.1596, 0.8552], ["Cl", "4a", 0.5046, 0.3629, 0.6963]], "relaxed_in": "r²SCAN+U+rVV10 (U = 2.5 eV on Fe)", "before_relaxation": {"source": "a calculated one from the Alexandria database", "space_group": "Cc", "cell": {"a": 15.194, "b": 10.698, "c": 12.903, "beta": 122.54}, "sites": [["Li", "4a", 0, 0.1172, 0], ["Fe", "4a", 0.108, 0.3639, 0.865], ["Fe", "4a", 0.2103, 0.1608, 0.6901], ["Fe", "4a", 0.3243, 0.461, 0.6469], ["Cl", "4a", 0.0102, 0.3278, 0.9405], ["Cl", "4a", 0.0674, 0.4769, 0.2474], ["Cl", "4a", 0.096, 0.1834, 0.7555], ["Cl", "4a", 0.1622, 0.0089, 0.0743], ["Cl", "4a", 0.182, 0.3288, 0.5597], ["Cl", "4a", 0.2825, 0.3626, 0.0242], ["Cl", "4a", 0.3494, 0.4719, 0.3221], ["Cl", "4a", 0.3684, 0.1623, 0.8438], ["Cl", "4a", 0.4576, 0.3678, 0.6554]]}}, "notes_on_the_results": {"notes": ["The crystal's relaxation moved far from the starting structure.", "Through its 4 Cl, Li shares corners with 4 Fe. Through their 4 Cl, Fe1 and Fe2 each share corners with 1 Li and 2 Fe (Fe–Cl–Fe 105 to 120°). Through its 4 Cl, Fe3 shares corners with 2 Li and 2 Fe (Fe–Cl–Fe 105 to 120°).", "Occupations of the d shells' natural orbitals, out of 1 for each spin, with U = 2.5 eV on Fe: Fe1, majority 1.00 × 3, 0.99 × 2 and minority 0.27, 0.25, 0.22, 0.14, 0.11; Fe2, majority 1.00 × 3, 0.99 × 2 and minority 0.26, 0.25, 0.22, 0.14, 0.12; Fe3, majority 1.00 × 2, 0.99 × 3 and minority 0.99, 0.11, 0.10, 0.06, 0.05.", "The electrons with a U may settle in several states, and this is the lowest that a search found in this cell."]}, "run_times": {"relaxation_and_ground_state": ["The learned potential PET-OMat, first guess at the structure, which DFT may not use (26 atoms): 9 s on 4 vCPUs (AMD EPYC).", "r²SCAN+U+rVV10 single point, 42 runs (spin-polarised): from 11 s (26 atoms, 12 k-points, light settings) to 1.9 min (52 atoms, 30 k-points) on 16 vCPUs, summing to 25 min.", "r²SCAN+U+rVV10 single point (26 atoms, 12 k-points, light settings): 32 s on 4 vCPUs (Intel Xeon).", "r²SCAN+U+rVV10 search for the lowest filling of the orbitals (26 atoms, 4 k-points, spin-polarised, light settings): 10 min on 4 vCPUs (Intel Xeon).", "r²SCAN+U+rVV10 search for the lowest filling of the orbitals (52 atoms, 2 k-points, spin-polarised, light settings): 63 s on 16 vCPUs (Intel Xeon).", "r²SCAN+U+rVV10 relaxation, 4 runs (spin-polarised): from 62 s (26 atoms, 36 k-points, 2 steps) to 2.9 min (26 atoms, 36 k-points, 10 steps) on 16 vCPUs (Intel Xeon), summing to 7.2 min.", "r²SCAN+U+rVV10 single point with band energies, 2 runs (52 atoms, 30 k-points, spin-polarised): 84 s (bands at 22 k-points) and 5.7 min (bands at 45 k-points) on 16 vCPUs.", "Together these used 11 vCPU-hours."]}}